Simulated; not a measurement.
{"formula": "Mn2CoIr", "space_group": "I-4m2", "property": "magnetocrystalline anisotropy and orbital moments", "method": {"name": "r²SCAN with spin–orbit coupling, in the projected form, by second variation, summed by tetrahedra", "program": "dft", "known_error": "On 20 ferromagnetic metals in our tests, given their measured structures and orders, it had the measured easy direction for 16 and the anisotropy constant within a factor of two for 10, but another order can reverse its sign. r²SCAN has no unique form for spins that can tilt. On 60 random magnets with small cells, in the DFT code but with smearing, older PAW data and coarser k-meshes, the spin–orbit part in its multicollinear form, which we trust less, differed from the projected form's by a median of 21%, and had the other sign for 6. In the projected form, second variation came within 10% of self-consistent runs for 56 of the 58 of those that had both."}, "notes": ["The anisotropy field is 2K/M, the magnetic hardness is √(K/μ₀M²), and the bound on the energy product is for a coercivity as large as that field.", "With so heavy an element, second variation can be a third off a self-consistent result.", "The anisotropy is for 0 K, and includes the dipolar energy. We haven't tested the orbital moments against measurements.", "The remaining notes are on the crystal's structure and ground state.", "r²SCAN puts the magnetic metals Cr, Fe and Co too low in energy beside many of their compounds, so one that has been made can seem unstable, most of all where that element is among its competing phases.", "r²SCAN can give a metal moments that are too large, or that the real one lacks, and can choose the wrong order.", "r²SCAN's large moments on Mn made several metals' volumes over 5% too large in our tests."], "structure": {"cell": {"a": 3.811, "c": 7.205}, "sites": [["Mn", "2a", 0, 0, 0], ["Mn", "2c", 0, 0.5, 0.25], ["Co", "2b", 0, 0, 0.5], ["Ir", "2d", 0, 0.5, 0.75]], "relaxed_in": "r²SCAN", "starting_structure": "a calculated one from the Alexandria database"}, "values": {"anisotropy_constant_MJ_per_m3": 4.24, "anisotropy_energy_meV_per_magnetic_atom": 0.46, "easy_axis": "c", "direction_is_clear_of_the_k_point_error": true, "anisotropy_field_T": 23, "magnetic_hardness_parameter": 5.08, "bound_on_the_energy_product_kJ_per_m3": 41, "spin_magnetisation_T": 0.45, "orbital_moments_μB": {"spins along c": {"Mn1": 0.035, "Mn2": 0.052, "Co": 0.089, "Ir": 0.063}, "spins along a": {"Mn1": 0.044, "Mn2": 0.028, "Co": 0.076, "Ir": 0.113}}}, "ground_state": {"method": "r²SCAN", "program": "dft", "energy_above_hull_meV_per_atom": 79, "magnetic_order": "ferrimagnetic"}, "notes_on_the_results": {"notes": ["In the calculated order, spins are opposed in all of the Mn1–Mn2 pairs at 2.62 Å and in all of the Co–Mn1 pairs at 2.69 Å. An element's sites are numbered as they come in the structure. The real crystal's pattern can be another.", "Spin–orbit coupling is added to the collinear state by second variation. In r²SCAN the spin moments within atomic spheres are Mn1 −3.59, Mn2 3.51, Co 1.89, Ir 0.34 μB. The magnetic atoms are taken to be those of Mn1, Mn2 and Co.", "The easy axis is c. Spins at right angles to it, along a, cost 0.46 meV per magnetic atom more, so K = 4.24 MJ/m³, to within about 0.31 from the k-points and how they are summed.", "In meV per magnetic atom, the energy along a less that along c is made of +0.52 from spin–orbit coupling in second variation with smearing, −0.05 from removing the smearing and +0.00 from the dipolar fields between the atoms (without a sample's shape). Half the change in each element's spin–orbit energy is Mn +0.11, Co +0.06, Ir +0.48. That splits what two elements cause together equally between them, and would add up to the first part if second order were exact.", "Orbital moments are means over a site's atoms, projected on orthogonalised (Löwdin) atomic orbitals, in second variation, and positive where parallel to the atom's spin.", "The dipolar part is summed over the spin density of the run without spin–orbit coupling. It leaves out each atom's field on itself, taking an atom to be all the points that lie nearest to it. With touching spheres as the atoms, it would be −0.01 meV per magnetic atom, in place of +0.00.", "In its projected form, r²SCAN sees the spin density only along the direction that is being tested, so a tilt of the spins away from that direction has no exchange field.", "The finest k-mesh has 23,328 points. The directions' energies are summed on it by tetrahedra, which have no smearing but converge more slowly with the k-mesh. The density, the spin and orbital moments and the elements' shares have a Gaussian smearing of 0.1 eV. The PAW data and the cutoff, of 627 eV, are the defaults of the DFT code.", "The remaining notes are on the crystal's structure and ground state.", "Another structure of this formula, one built by analogy with a form of Mn₂RhIr, in space group Fm-3m, lies 21 meV per atom below the crystal."]}, "run_times": {"this_property": ["r²SCAN single point (4 atoms, 864 k-points, spin-polarised): 11 s on 4 vCPUs (Intel Xeon).", "NumPy and SciPy, dipolar sum over the spin density: 1 s on 4 vCPUs (Intel Xeon).", "r²SCAN single point with force-theorem magnetic anisotropy, continued from the converged state, 2 runs (4 atoms, 864 k-points, spin-polarised): 97 s (6,912-point k-mesh for the non-self-consistent bands) and 4.5 min (23,328-point k-mesh for the non-self-consistent bands) on 4 vCPUs (Intel Xeon).", "Together these used 25 vCPU-minutes."]}}